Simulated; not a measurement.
{"formula": "In4Se3S", "space_group": "P6_3mc", "property": "piezoelectric response", "method": {"name": "r²SCAN+rVV10, from the Berry phases and stresses of strained cells, the Born charges and the vibrations at Γ, at 0 K, with the response to a field in r²SCAN", "program": "dft", "known_error": "In our tests of r²SCAN on three crystals like wurtzite, d₃₃ was 2 to 20% from the measured one, and a soft crystal's coefficients, or those whose electrons' and atoms' parts largely cancel, can be much further off."}, "notes": ["The coefficients are the independent ones of one domain, in Voigt's notation, with x along a and y in the plane of a and b. e is for a held strain, and d for a free crystal."], "caution": "Some of these results are doubtful; see the notes after them.", "values": {"largest_longitudinal_e_C_per_m2": 0.01, "largest_longitudinal_d_pC_per_N": 0.4, "largest_shear_d_pC_per_N": 0.6, "size_of_hydrostatic_d_pC_per_N": 0.2, "largest_longitudinal_g_mV_m_per_N": 5.6, "largest_thickness_coupling_k2_percent": 0.0, "largest_shear_thickness_coupling_k2_percent": 0.0, "largest_clamped_film_e31f_C_per_m2": 0.01, "largest_harvesting_figure_GPa": 0.0, "e_C_per_m2": {"e15": -0.01, "e31": 0.0, "e33": -0.01}, "d_pC_per_N": {"d15": -0.6, "d31": 0.1, "d33": -0.4}, "elastic_constants_GPa": {"C11": 72.9, "C12": 25.2, "C13": 13.0, "C33": 33.9, "C44": 9.7}}, "structure": {"cell": {"a": 3.981, "c": 33.458}, "sites": [["In", "2a", 0, 0, 0], ["In", "2a", 0, 0, 0.0834], ["In", "2b", "1/3", "2/3", 0.2467], ["In", "2b", "1/3", "2/3", 0.3299], ["Se", "2a", 0, 0, 0.2083], ["Se", "2a", 0, 0, 0.3684], ["Se", "2b", "1/3", "2/3", 0.9615], ["S", "2b", "1/3", "2/3", 0.1164]], "relaxed_in": "r²SCAN+rVV10", "starting_structure": "a calculated one, made by putting other elements into a structure from the Materials Project or the Crystallography Open Database and relaxing it with the learned potential PET-OMat"}, "ground_state": {"method": "r²SCAN+rVV10", "program": "dft", "energy_above_hull_meV_per_atom": 8, "magnetic_order": "none"}, "notes_on_the_results": {"notes": ["The longitudinal e is largest in size along c, at −0.01 C/m². Of that, 0.00 comes from the electrons with the atoms held, and −0.01 from the atoms' shifts.", "A plate's most nearly longitudinal thickness vibration has a coupling k² of under 0.1%, however the plate is cut. A shear thickness vibration's k² is under 0.1% in any cut.", "In a film that its substrate holds in the plane, the transverse coefficient e₃₁,f, which is the charge on its faces for a stretch in the plane, is up to 0.01 C/m² in size, with the film's normal along c. The harvesting figure e₃₁,f²/ε is under 0.1 GPa.", "In size, the largest longitudinal d is 0.4 pC/N, along c. The largest voltage coefficient g of a plate with electrodes on its faces, which is d over the free crystal's permittivity, both along its normal, is 5.6 mV m/N, along c. The largest shear coefficient of any cut is 0.6 pC/N in size, with the field along any direction normal to c, and the shear in a plane that contains the field. The hydrostatic coefficient, which is the polarisation that an equal pressure on all sides gives, is 0.2 pC/N in size. For a field along the polar axis, in whichever sense gives the larger result, the least of the three principal strain coefficients is −0.1 pC/N. That is no further from zero than its error of 0.8 pC/N, so its sign isn't settled.", "No total e here reaches 0.1 C/m², and two programs' values can differ by 0.02 C/m², so e and the figures that follow from it are rough.", "The lowest vibration at Γ, at 12 cm⁻¹, is too near zero to tell whether the crystal would distort.", "The remaining notes are on the crystal's structure and ground state.", "At its size, the gap in r²SCAN+rVV10 is typically 20 to 40% too narrow, by our tests, and can be under half the real one."]}, "run_times": {"this_property": ["r²SCAN+rVV10 finite-difference Γ-point phonons with their ground state (16 atoms, 64 k-points): 9.3 min on 4 vCPUs (Intel Xeon 6975P-C).", "r²SCAN DFPT permittivity and Born charges with their ground state (16 atoms, 64 k-points, further k-points of its own for the field's response): 2.7 min on 4 vCPUs (AMD EPYC 9R05).", "r²SCAN+rVV10 single point with Berry-phase polarisation, 5 runs (16 atoms, 288 k-points): 83 s to 4.5 min each on 16 vCPUs, summing to 14 min.", "Together these used 4.5 vCPU-hours."]}}